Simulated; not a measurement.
{"formula": "FeNiPt", "space_group": "Amm2", "property": "magnetocrystalline anisotropy and orbital moments", "method": {"name": "r²SCAN with spin–orbit coupling, in the projected form, by second variation, summed by tetrahedra", "program": "dft", "known_error": "On 20 ferromagnetic metals in our tests, given their measured structures and orders, it had the measured easy direction for 16 and the anisotropy constant within a factor of two for 10, but another order can reverse its sign. r²SCAN has no unique form for spins that can tilt. On 60 random magnets with small cells, in the DFT code but with smearing, older PAW data and coarser k-meshes, the spin–orbit part in its multicollinear form, which we trust less, differed from the projected form's by a median of 21%, and had the other sign for 6. In the projected form, second variation came within 10% of self-consistent runs for 56 of the 58 of those that had both."}, "notes": ["The anisotropy field is 2K/M, the magnetic hardness is √(K/μ₀M²), and the bound on the energy product is for a coercivity as large as that field.", "With so heavy an element, second variation can be a third off a self-consistent result.", "The anisotropy is for 0 K, and includes the dipolar energy. We haven't tested the orbital moments against measurements.", "An element's sites are numbered as they come in the structure.", "The remaining notes are on the crystal's structure and ground state.", "r²SCAN puts the magnetic metals Cr, Fe and Co too low in energy beside many of their compounds, so one that has been made can seem unstable, most of all where that element is among its competing phases.", "r²SCAN can give a metal moments that are too large, or that the real one lacks, and can choose the wrong order."], "structure": {"cell": {"a": 3.783, "b": 3.625, "c": 11.228}, "sites": [["Fe", "2a", 0, 0, 0], ["Fe", "2b", 0.5, 0, 0.1752], ["Ni", "2a", 0, 0, 0.3458], ["Ni", "2b", 0.5, 0, 0.5087], ["Pt", "2a", 0, 0, 0.6663], ["Pt", "2b", 0.5, 0, 0.8443]], "relaxed_in": "r²SCAN", "starting_structure": "a calculated one from the Alexandria database"}, "values": {"anisotropy_constant_MJ_per_m3": 0.38, "anisotropy_energy_meV_per_magnetic_atom": 0.046, "easy_axis": "b", "hard_axis": "c", "direction_is_clear_of_the_k_point_error": true, "anisotropy_field_T": 0.74, "magnetic_hardness_parameter": 0.53, "bound_on_the_energy_product_kJ_per_m3": 342, "spin_magnetisation_T": 1.31, "orbital_moments_μB": {"spins along b": {"Fe1": 0.071, "Fe2": 0.08, "Ni1": 0.036, "Ni2": 0.037, "Pt1": 0.101, "Pt2": 0.089}, "spins along a": {"Fe1": 0.066, "Fe2": 0.074, "Ni1": 0.026, "Ni2": 0.022, "Pt1": 0.097, "Pt2": 0.096}}}, "ground_state": {"method": "r²SCAN", "program": "dft", "energy_above_hull_meV_per_atom": 36, "magnetic_order": "ferromagnetic"}, "notes_on_the_results": {"notes": ["Spin–orbit coupling is added to the collinear state by second variation. In r²SCAN the spin moments within atomic spheres are Fe1 3.25, Fe2 3.28, Ni1 0.82, Ni2 0.89, Pt1 0.42, Pt2 0.40 μB. The magnetic atoms are taken to be those of Fe1, Fe2, Ni1 and Ni2.", "The easiest direction is b. Spins along a cost 0.046 meV per magnetic atom more, and along c, the hardest, 0.105. The barrier between the first two is K = 0.385 MJ/m³, to within about 0.123 from the k-points and how they are summed.", "In meV per magnetic atom, the energy along a less that along b is made of +0.055 from spin–orbit coupling in second variation with smearing, −0.002 from removing the smearing and −0.007 from the dipolar fields between the atoms (without a sample's shape). Half the change in each element's spin–orbit energy is Fe −0.006, Ni −0.003, Pt +0.068. That splits what two elements cause together equally between them, and would add up to the first part if second order were exact.", "Orbital moments are means over a site's atoms, projected on orthogonalised (Löwdin) atomic orbitals, in second variation, and positive where parallel to the atom's spin.", "The dipolar part is summed over the spin density of the run without spin–orbit coupling. It leaves out each atom's field on itself, taking an atom to be all the points that lie nearest to it.", "In its projected form, r²SCAN sees the spin density only along the direction that is being tested, so a tilt of the spins away from that direction has no exchange field.", "The finest k-mesh has 15,552 points. The directions' energies are summed on it by tetrahedra, which have no smearing but converge more slowly with the k-mesh. The density, the spin and orbital moments and the elements' shares have a Gaussian smearing of 0.1 eV. The PAW data and the cutoff, of 627 eV, are the defaults of the DFT code."]}, "run_times": {"this_property": ["r²SCAN single point (6 atoms, 576 k-points, spin-polarised): 37 s on 4 vCPUs (Intel Xeon).", "NumPy and SciPy, dipolar sum over the spin density: 3 s on 4 vCPUs (Intel Xeon).", "r²SCAN single point with force-theorem magnetic anisotropy, continued from the converged state, 2 runs (6 atoms, 576 k-points, spin-polarised): 7.4 min (4,608-point k-mesh for the non-self-consistent bands) and 14 min (15,552-point k-mesh for the non-self-consistent bands) on 4 vCPUs (Intel Xeon).", "Together these used 87 vCPU-minutes."]}}